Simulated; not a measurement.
{"formula": "MgSnN2", "space_group": "I-42d", "property": "point defect", "of": {"defect": "Sn vacancy"}, "method": {"name": "r²SCAN supercell at one k-point, searched from several starting structures in PBEsol, corrected for its size, and set against HSE06's band edges", "program": "VASP 6.6.1, with our DFT code for the band edges and the permittivity, and pydefect 0.10.1 for the correction"}, "notes": ["Charges from +4 to −4 were calculated, in a supercell of 64 atoms whose images lie 9.7 Å apart. There, at one mean-value k-point, away from Γ, VASP relaxed 57 defect structures with PBEsol, and then, with r²SCAN, the best at each charge that the defect held. A relaxation stops, often at its first step in the second functional, once it is predicted to gain under 4 meV more in the first or 8 meV in the second, and that gain is counted. One that runs out of steps may have up to 50 meV left. The size correction (after Kumagai and Oba) uses a static permittivity of 9.3 to 10.2 by axis.", "At a charge of −2 or above, the vacancy's holes can bond the anions around it in many ways. So further starting structures brought those anions together, or moved one towards the empty site. The most promising new structures, if any, were also relaxed in r²SCAN, and count where it finds them clearly lower. A still lower one isn't ruled out.", "The remaining notes are on the crystal's structure and ground state.", "The gap in r²SCAN is typically 20 to 30% too narrow, by our tests."], "caution": "Some of these results are doubtful; see the notes after them.", "structure": {"cell": {"a": 4.83, "c": 9.564}, "sites": [["Mg", "4a", 0, 0, 0], ["Sn", "4b", 0, 0, 0.5], ["N", "8d", 0.254, 0.25, 0.125]], "relaxed_in": "r²SCAN", "starting_structure": "a calculated one from the Open Quantum Materials Database"}, "values": {"stable_charges": null, "transition_levels": null, "formation_energy_with_fermi_level_at_valence_band_top_eV": null, "formation_energy_with_fermi_level_in_mid_gap_eV": null}, "ground_state": {"method": "r²SCAN", "program": "our DFT code", "energy_above_hull_meV_per_atom": 21, "magnetic_order": "none"}, "notes_on_the_results": {"notes": ["The band edges are HSE06's, by our DFT code, 2.2 eV apart. Aligned by the mean electrostatic potential, HSE06's valence-band top lies 0.54 eV below r²SCAN's, and its conduction-band bottom 0.12 eV above r²SCAN's, whose gap is 1.51 eV with the supercell's settings. These values leave out spin–orbit coupling, which hardly changes the ground state's gap. Unless it is said below, a deep level stays put while those edges move, so its depth changes by that edge's shift.", "The defect's levels aren't settled, since at a charge of −3 a run didn't finish or didn't settle.", "The study goes on without counting those runs of the defect, so none of the numbers below is settled. That leaves no calculated state at a charge of −3, though one there may be stable. It may lie far lower, so any formation energy below may be far too high, and any charge beyond those that were calculated is a guess. As the Fermi level rises through the gap, the defect's charge goes from +4 to +3, then +2, then +1, then 0. (+4/+3) lies 0.31 eV above the valence-band top and 1.87 eV below the conduction-band bottom. (+3/+2) lies 0.64 eV above the valence-band top and 1.53 eV below the conduction-band bottom. (+2/+1) lies 1.26 eV above the valence-band top and 0.91 eV below the conduction-band bottom. (+1/0) lies 1.57 eV above the valence-band top and 0.60 eV below the conduction-band bottom.", "At a charge of 0, one N atom nearby moves 2.4 Å, into the empty site, and then has 2 N at 1.29 to 1.39 Å, while one other N atom moves 2.1 Å towards the site, and 4 atoms have between them formed 3 N–N bonds of 1.29 to 1.42 Å. At a charge of +1, with one unpaired electron and 52% of the atoms' spin on one Sn and one N, one N atom nearby moves 2.5 Å, into the empty site, and then has 2 N at 1.30 to 1.39 Å, while one other N atom moves 2.0 Å towards the site, and 4 atoms have between them formed 3 N–N bonds of 1.30 to 1.41 Å. At a charge of +2, one N atom nearby moves 2.7 Å, into the empty site, and then has 3 N at 1.38 Å. At a charge of +3, with one unpaired electron and 66% of the atoms' spin on one Sn and two N, one N atom nearby moves 2.7 Å, into the empty site, and then has 3 N at 1.38 Å. At a charge of +4, one N atom nearby moves 2.7 Å, into the empty site, and then has 3 N at 1.38 Å.", "Formation energy, not settled: 5.38 eV with the Fermi level in mid-gap (2.25 eV at the valence-band top and 6.04 eV at the conduction-band bottom), with a chemical potential, counted from the element at 0 K, of 0.00 eV for Sn, in equilibrium with elemental Sn and solid Mg₃N₂ from the Materials Project. By these energies the crystal can't form from N₂ at 1000 K and 1 bar (−1.03 eV for N), so the growth that needs the least of that gas is taken, whether or not it is the best.", "At a charge of +1 the defect can capture a hole from the valence-band top, which frees 1.26 eV. Its luminescence isn't settled, since its levels aren't, so these numbers are only for information. The atoms then move, by 6.5 amu^½ Å in mass-weighted distance, and give 0.62 eV to phonons, so the emission peaks at 0.64 eV. Of that relaxation, 0.09 eV is the correction for the cell's size, mostly for the ions' polarisation beyond it. The motion and its forces are only those within the cell. By the forces that set off that motion, the phonons' mean energy is 39 meV, and so the Huang–Rhys factor is 16. That makes the band 0.37 eV wide at half its height in the cold, and 0.46 eV at 300 K. The two states' parabolas cross 0.16 eV up, which is the classical barrier to capture without light. Any error in HSE06's gap passes into these energies.", "At a charge of +2, +3 and +4 it has in effect become N on Sn's site beside a vacancy of N. No barrier to that change was calculated, so a plain vacancy may persist, with other levels. Only the nearest neighbours are listed, so longer bonds may be left out.", "The remaining notes are on the crystal's structure and ground state.", "The crystal lies 21 meV per atom above another structure of this formula, one from the Materials Project in space group Pna2_1."], "on_the_method": {"known_error": "This sort of defect wasn't checked systematically, but donors' levels deeper than 0.1 eV were 0.4 eV from measured ones on average, and anion vacancies' 0.6 eV; formation energies were 0.5 eV off for Schottky and Frenkel pairs, nearly all in halides, and a like calculation of neutral oxygen vacancies was 0.8 eV off."}}, "run_times": {"this_property": ["Our DFT code, HSE06 single point (8 atoms, 147 k-points): 7.6 min on 16 vCPUs (AMD EPYC).", "Our DFT code, r²SCAN single point with band energies (8 atoms, 6×6×6 k-mesh, bands at 4 k-points): 8 s on 4 vCPUs (AMD EPYC).", "Our DFT code, r²SCAN DFPT Γ-point phonons, permittivity and Born charges with their ground state (8 atoms, 200 k-points, further k-points of its own for the field's response): 28 s on 16 vCPUs (AMD EPYC).", "pydefect, finite-size charge corrections, 57 runs: 2 to 3 s each on 4 vCPUs, summing to 2.0 min.", "Its runs, timed or not, include those on the perfect crystal, and any on an element, but not those behind its hull of competing phases."]}}